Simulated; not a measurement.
{"title": "A matched pair for the selective deposition of Mo: MoCl₅, with BuSH as the inhibitor, on oxidised Mo and on SiO₂", "precursor": "MoCl₅ [molybdenum pentachloride]", "inhibitor": "BuSH [butanethiol]", "co-reactant": "H₂ [hydrogen]", "series": ["Selective deposition: MoCl₅ [molybdenum pentachloride], after BuSH [butanethiol], on two surfaces. The first is each member in turn, and the second is amorphous SiO₂ with 4.1 OH per nm²", "Selective deposition: MoCl₅ [molybdenum pentachloride], after each inhibitor, on two surfaces. The first is amorphous MoO₃ with 4.1 OH per nm² (a model of molybdenum's native oxide), and the second is amorphous SiO₂ with 4.1 OH per nm²"], "method": "Plane-wave PAW DFT, on periodic slabs. Learned potentials quenched any glass and proposed the poses and paths, and r²SCAN+rVV10 refined the lowest, so it gives the structures, bond lengths and charges. The other functionals' energies are single points on those structures, with hybrids only where the slab has a gap. A lower pose or path may exist, and only a few sorts of first reaction were searched. On a layer those were up to three sorts at what is left of the surface, and one attack on the inhibitor.", "known_errors": "Such calculations failed our test of whether they predict a measured selectivity. A kinetic rule, which we fixed beforehand, turned their energies into a call of growth on one surface, on the other, or with no selectivity. It was right for 22 of 50 published cases (44%), where always saying “no selectivity” is right for 25. Of the 25 selective cases it got 6 and had 3 backwards, and it called 9 of the other 25 selective. Where all the functionals agreed it was right for 19 of 38. On 24 further cases it got 11, as does that same guess. This tests the slabs, the energies and that rule together, and says nothing of any one energy's accuracy. The simpler comparisons of rates that are given here weren't tested themselves, and neither they nor the methods' agreement should be read as a forecast of whether or where a film grows. Each surface is one small, ideal patch, which is taken to stay as it is. A rate is that of the most reactive site that was found, however scarce, so a face with few such sites can seem as reactive as one with many. Steps, grain boundaries, dirt, later reactions, the precursor's decomposition in the gas and the growth of nuclei are left out, so a ratio of first steps' rates isn't a film's selectivity. This method's transition states missed our check against measurements: r²SCAN+rVV10 put 18 of 19, mostly of small molecules on silicon and metals, lower against the gas than experiments do, and was off by 0.38 eV on average (76% of their mean size, or 3.7 decades in a rate at 250 °C), and rev-vdW-DF2 by 0.30 eV (59%). A second check judged r²SCAN+rVV10's mean errors by pass marks that we fixed beforehand. Its measurements are mostly of small molecules, and its desorptions mostly of weakly bound ones, near 200 K. The 55 free-energy barriers to desorption from metals were 22% off, mostly too high, which passes, but is no better than guessing one value for all (rev-vdW-DF2 was 30% off, mostly too low, and misses). Without Au and Ag r²SCAN+rVV10's error is 32%, which would miss. The 31 on bare oxides and graphite were 18% off, which passes (rev-vdW-DF2 was 29% off, and misses). The 20 prefactors of desorption were 1.5 decades off, mostly too high, which only just passes, but is no better than guessing one value for all. The 16 free-energy barriers to a first reaction on metals were 26% off, mostly too low, which misses (rev-vdW-DF2 was 26% off, mostly too low, and misses). The 14 free-energy barriers to a layer's decomposition on metals were 51% off, mostly too high, which misses, and is no better than guessing one value for all (rev-vdW-DF2 was 50% off, and misses). The worst was four times too high, in a perfect layer that left its fragments no free site, and 3 more layers gave no value. The 10 chances that a precursor reacts at a collision were 4.2 decades off, too high in 8, which misses, and is no better than guessing one value for all (rev-vdW-DF2 was 4.0 decades off, too high in 8, and misses). About half of those references are our estimates from the dose that saturates a face, whereas the calculation is for its best site. The 12 chances that H₂ or CH₄ reacts at a collision with a metal were 1.6 decades off, too high in 12, which passes (rev-vdW-DF2 was 1.0 decades off, too high in 10, and passes). The 43 full layers' densities were 27% off, which misses. On metals the outcome was right for 42 of 43 molecules that react on heating, and 18 of 27 that leave whole, which misses. Another 5 of its slowest cases hadn't ended. No rate was checked for a precursor of Mo, Ru or Hf, on a native oxide, or for any precursor on a layer. The SiO₂ slab isn't in its lowest form. The values here count from the slab as it was prepared, unless they say otherwise.", "definitions": "Energies are electronic ones, in eV, with no zero-point term. A binding energy, a top and a reaction energy count from the surface and the molecule apart, and are negative where they lie lower. A reaction's top is its highest saddle, or what stands in for one, and its products may lie higher still. Its barrier is that top above the whole molecule's bound state, as it's given. No barrier was searched between that state and the gas or a path's start, so the desorption barrier is taken as the binding's size. A reaction's values are those of the site where its path was followed, and its product may lie lower at another. A table of the fastest reaction's rates takes each method's own fastest at each temperature. But on a layer each reaction's way in from the gas was followed too, and gives the top where it's the harder step. A layer's loss counts from the intact layer, with any co-reactant apart. It's that of one of the better-held molecules, so a weaker one may go sooner, and the last ones later. A method that has no value for it is given r²SCAN+rVV10's in the fates. Those and the uptakes are a freshly dosed layer's, before any co-reactant. A star marks what is bound to the surface, and ·H a molecule or ligand that has taken up a hydrogen.", "rates": {"about": "Rates are by transition-state theory, from each named method's energies on r²SCAN+rVV10's structures, with a value for each temperature. The spread is the range of the methods' logarithms. rev-vdW-DF2 and optB88-vdW are close kin, so their agreement shows little. Gases are ideal, with their translation, rigid rotation, symmetry number and spin. Calculated vibrations are r²SCAN+rVV10's harmonic ones, of the whole molecule and of the surface's light atoms that it engages. A small imaginary one counts as real, and any under 50 cm⁻¹ is raised to that. Vibrations from the clean face are r²SCAN+rVV10's harmonic ones for the same sort of state without the inhibitor, so they leave out any entropy that crowding takes. Estimated vibrations come from a rule of ours, which turns a gas's rigid motions into soft vibrations and is fitted to calculated ones, so their prefactors are only typical ones. On 919 calculated states, most of them outside that fit, it misses the free energy's thermal part by 12% on average (about 13-fold in a rate at 280 °C), and by far more with bulky ligands, so it's shifted to match a like calculated state where there is one. Every site is taken to cover 0.2 nm², to match the calculated one, to ignore its neighbours and to trap each molecule that strikes it while it's empty. Desorption follows from that by detailed balance. “At once” marks a constant over kT/h, about 10¹³ s⁻¹, where this theory fails and no spread is given. A reaction's rate is how fast an unreacted site is converted for good, if that were its only reaction. A product can fall back until its by-product leaves, or until a further step uses it up, which is assumed to take a second. Only the time that a site spends unreacted is counted, so a rate can exceed that step's. A layer's group that leaves as a molecule counts as lost only once it's in the gas. The rate includes the wait for a molecule, so it can't exceed the collisions, and methods that all reach that limit may still differ on the barrier. Tunnelling, other conformers and a weakly bound molecule's free gliding are left out, so the spread isn't the whole error. These are single steps on an ideal face, and not rates of growth.", "celsius": [250, 400, 550], "pressures_Pa": {"inhibitor": 100, "co-reactant": 100}}, "surfaces": {"oxidised Mo": {"is": "amorphous MoO₃ with 4.1 OH per nm² (a model of molybdenum's native oxide)", "note": "This is one patch of 1.5 nm² of one glass, whose sites differ from each other and from other patches'. It has a hollow about 5 Å deep. All of its Mo is Mo(VI), where a real native oxide has lower oxides and the metal beneath it, which can take or give electrons.", "slab's_band_edges_from_the_vacuum_eV": {"r²SCAN+rVV10": {"highest_filled": -8.36, "lowest_empty": -6.07}, "HSE06-D3(BJ)": {"highest_filled": -9.15, "lowest_empty": -5.84}}}, "SiO₂": {"is": "amorphous SiO₂ with 4.1 OH per nm²", "note": "This is one patch of 1.5 nm² of one glass, whose sites differ from each other and from other patches'. It has strained small rings, and hollows about 5 Å deep.", "slab's_band_edges_from_the_vacuum_eV": {"r²SCAN+rVV10": {"highest_filled": -8.15, "lowest_empty": -1.93}, "HSE06-D3(BJ)": {"highest_filled": -9.09, "lowest_empty": -1.75}}}}, "precursor_on_the_clean_surfaces": {"oxidised Mo": {"cell": "1.46 nm², 105 atoms before the gas, 1×1 k-points and 540 eV", "doubts": ["Some of these results are doubtful; see the notes after them."], "whole_molecule": {"held_by": "1 bond between its Mo and the face's O and 2 hydrogen bonds between its Cl and the face's H", "shortest_distances_Å": {"its Mo to the face's O": 2.08, "its Cl to the face's H": 2.13}, "its_most_stretched_bond": "Mo–Cl, by 7%", "bader_charge_of_the_bound_molecule_e": 0.04, "binding_energy_eV": {"r²SCAN+rVV10": -1.14, "rev-vdW-DF2": -1.0, "optB88-vdW": -1.2, "HSE06-D3(BJ)": -0.95, "spread": "0.25 eV (22%)"}, "vibrations": "calculated", "desorption": {"log10_prefactor_per_second_at_400_C": 17.2, "log10_rate_constant_per_second": {"r²SCAN+rVV10": [7.4, 9.6, 11.0], "rev-vdW-DF2": [8.7, 10.7, 11.8], "optB88-vdW": [6.8, 9.2, 10.6], "HSE06-D3(BJ)": [9.3, 11.1, 12.2], "spread": [2.5, 1.9, 1.6]}}}, "fastest_reaction_by_r²SCAN+rVV10_at_400_C": {"equation": "O–H* + MoCl₅ → O–MoCl₄* + HCl, with that O pulled off the face", "doubts": ["Some of these results are doubtful; see the notes after them."], "sort": "exchange of its Cl with the face's O–H", "lengths_at_its_top_Å": {"O–H, parting": 2.06, "H–Cl, forming": 1.31, "Mo–O, forming": 1.81}, "reaction_energy_with_the_by_product_in_the_gas_eV": {"r²SCAN+rVV10": -0.78, "rev-vdW-DF2": -0.79, "optB88-vdW": -0.9}, "vibrations": "calculated and estimated", "log10_prefactor_per_second_at_400_C": 13.0, "notes_on_the_results": {"doubts": ["A constrained structure stands in for its transition state, so its rate is rough."]}}, "other_reactions": [{"equation": "MoCl₅ → MoCl₄* + Cl*", "doubts": ["Some of these results are doubtful; see the notes after them."], "r²SCAN+rVV10": {"reaction_energy_eV": -1.24}, "notes_on_the_results": {"doubts": ["Its top is a constrained structure, and no saddle.", "At 400 °C its product mostly falls back.", "Its reaction energy is that of a lower form of the product, to which no way was calculated."]}}], "notes_on_the_results": {"doubts": ["D3's coefficients for Mo switch near these structures, by a step of about 0.18 eV for each such atom, so HSE06-D3(BJ)'s values are less sure."]}}, "SiO₂": {"whole_molecule": {"held_by": "1 bond between its Mo and the face's O and 1 hydrogen bond between its Cl and the face's H", "shortest_distances_Å": {"its Mo to the face's O": 2.28, "its Cl to the face's H": 2.11}, "bader_charge_of_the_bound_molecule_e": -0.04, "binding_energy_eV": {"r²SCAN+rVV10": -1.08, "rev-vdW-DF2": -0.9, "optB88-vdW": -1.18, "HSE06-D3(BJ)": -1.15, "spread": "0.28 eV (26%)"}, "vibrations": "calculated", "desorption": {"log10_prefactor_per_second_at_400_C": 17.6, "log10_rate_constant_per_second": {"r²SCAN+rVV10": [8.3, 10.4, 11.7], "rev-vdW-DF2": [11.7, 12.8], "optB88-vdW": [7.4, 9.7, 11.1], "HSE06-D3(BJ)": [7.6, 9.9, 11.3]}}}, "fastest_reaction_by_r²SCAN+rVV10_at_400_C": {"equation": "O–H* + MoCl₅ → O–MoCl₄* + HCl", "doubts": ["Some of these results are doubtful; see the notes after them."], "sort": "exchange of its Cl with the face's O–H", "lengths_at_its_top_Å": {"O–H, parting": 1.83, "H–Cl, forming": 1.31, "Mo–O, forming": 1.96}, "reaction_energy_with_the_by_product_in_the_gas_eV": {"r²SCAN+rVV10": -0.2, "rev-vdW-DF2": -0.15, "optB88-vdW": -0.4, "HSE06-D3(BJ)": -0.35, "spread": "0.25 eV (125%)"}, "the_same_with_the_product_settled_to_a_lower_form_which_the_rates_do_not_use_eV": {"r²SCAN+rVV10": -0.67, "rev-vdW-DF2": -0.5, "optB88-vdW": -0.65, "HSE06-D3(BJ)": -0.72, "spread": "0.22 eV (33%)"}, "desorption_barrier_of_the_by_product_eV": {"r²SCAN+rVV10": 0.34, "rev-vdW-DF2": 0.31, "optB88-vdW": 0.4, "HSE06-D3(BJ)": 0.37, "spread": "0.09 eV (26%)"}, "vibrations": "calculated", "log10_prefactor_per_second_at_400_C": 13.3, "notes_on_the_results": {"doubts": ["Another proposed path, which might be lower, came to nothing in DFT."]}}, "other_reactions": [{"equation": "MoCl₅ → MoCl₄* + Cl*", "no_result": "DFT followed it, but its top, its product or its rate was unsound, so its values are left out. As calculated it wasn't clearly faster than those that are given, though it might be."}]}}, "inhibitor_on_the_clean_surfaces": {"oxidised Mo": {"cell": "1.46 nm², 105 atoms before the gas, 1×1 k-points and 540 eV", "doubts": ["Some of these results are doubtful; see the notes after them."], "whole_molecule": {"held_by": "1 hydrogen bond between its S and the face's H", "shortest_distances_Å": {"its S to the face's H": 2.07}, "bader_charge_of_the_bound_molecule_e": 0.14, "binding_energy_eV": {"r²SCAN+rVV10": -0.9, "rev-vdW-DF2": -0.82, "optB88-vdW": -1.03, "HSE06-D3(BJ)": -0.83, "spread": "0.21 eV (23%)"}, "vibrations": "calculated", "desorption": {"log10_prefactor_per_second_at_400_C": 17.5, "log10_rate_constant_per_second": {"r²SCAN+rVV10": [10.2, 11.8, 12.8], "rev-vdW-DF2": [10.9, 12.4, "at once"], "optB88-vdW": [8.9, 10.9, 12.0], "HSE06-D3(BJ)": [10.8, 12.3, "at once"], "spread": [2.0, 1.5, null]}}}, "fastest_reaction_by_r²SCAN+rVV10_at_400_C": {"equation": "OH* + BuSH → SBu* + H₂O (one of its paths)", "doubts": ["Some of these results are doubtful; see the notes after them."], "sort": "condensation of its S–H with the face's O–H group", "lengths_at_its_top_Å": {"S–H, parting": 1.71, "H–O, forming": 1.16, "Mo–S, forming": 2.49}, "vibrations": "calculated", "log10_prefactor_per_second_at_400_C": 12.4, "notes_on_the_results": {"doubts": ["Its saddle is DFT's version of a proposed path's top, and wasn't joined to the reactants and the product, so a higher one may lie on the way."]}}, "other_reactions": [{"equation": "BuSH → SBu* + H*, by S–H scission", "no_result": "DFT followed it, but its top, its product or its rate was unsound, so its values are left out. As calculated it wasn't clearly faster than those that are given, though it might be."}, {"equation": "OH* + BuSH → SBu* + H₂O (one of its paths)", "doubts": ["Some of these results are doubtful; see the notes after them."], "notes_on_the_results": {"doubts": ["Its rate has the by-product leave before the product takes its settled form. If the two go together, the reaction may last more readily than its rate says, by up to 1.6 decades in r²SCAN+rVV10 at 250 °C."]}}], "notes_on_the_results": {"doubts": ["D3's coefficients for Mo switch near these structures, by a step of about 0.18 eV for each such atom, so HSE06-D3(BJ)'s values are less sure."]}}, "SiO₂": {"whole_molecule": {"held_by": "2 hydrogen bonds between its S and the face's H", "shortest_distances_Å": {"its S to the face's H": 2.17}, "bader_charge_of_the_bound_molecule_e": 0.09, "binding_energy_eV": {"r²SCAN+rVV10": -0.94, "rev-vdW-DF2": -0.9, "optB88-vdW": -1.14, "HSE06-D3(BJ)": -1.03, "ωB97M-V": -0.94, "spread": "0.24 eV (26%)"}, "vibrations": "calculated", "desorption": {"log10_prefactor_per_second_at_400_C": 17.2, "log10_rate_constant_per_second": {"r²SCAN+rVV10": [9.5, 11.2, 12.3], "rev-vdW-DF2": [9.9, 11.6, 12.6], "optB88-vdW": [7.5, 9.7, 11.1], "HSE06-D3(BJ)": [8.6, 10.6, 11.8], "ωB97M-V": [9.5, 11.3, 12.3], "spread": [2.4, 1.9, 1.5]}}}, "fastest_reaction_by_r²SCAN+rVV10_at_400_C": {"equation": "OH* + BuSH → SBu* + H₂O", "sort": "condensation of its S–H with the face's O–H group", "lengths_at_its_top_Å": {"S–H, parting": 1.68, "Si–O, parting": 1.74, "H–O, forming": 1.16, "Si–S, forming": 2.47}, "desorption_barrier_of_the_by_product_eV": {"r²SCAN+rVV10": 0.2, "rev-vdW-DF2": 0.06, "optB88-vdW": 0.13, "HSE06-D3(BJ)": 0.06, "ωB97M-V": 0.17, "spread": "0.14 eV (70%)"}, "vibrations": "calculated", "log10_prefactor_per_second_at_400_C": 11.9}, "other_reactions": [{"equation": "BuSH → SBu* + H*, by S–H scission, opening one of the face's Si–O bonds", "notes_on_the_results": {"doubts": ["At 400 °C its product mostly falls back.", "A path with a saddle 0.12 eV lower was passed over, for its poorer product or its other stages."]}}]}}, "inhibitor_layers": {"oxidised Mo": {"form": "a layer of C₄H₉S from BuSH, held by S–Mo bonds, in place of some of the face's OH (BuSH + OH* → C₄H₉S* + H₂O)", "doubts": ["Some of these results are doubtful; see the notes after them."], "molecules_in_the_cell": 6, "molecules_per_nm2": 4.1, "height_Å": 4.1, "bonds_to_the_face": {"S–Mo": {"for_each_molecule": 1.3, "mean_Å": 2.45}}, "share_of_the_face_hidden_from_above": 0.89, "widest_opening_with_one_missing_Å": 2.8, "energy_of_adding_the_first_eV": {"r²SCAN+rVV10": -0.06, "rev-vdW-DF2": -0.07, "optB88-vdW": -0.16, "HSE06-D3(BJ)": -0.28, "spread": "0.22 eV"}, "loss_by_heat": {"equation": "C₄H₉S* → C₄H₈ + SH*", "doubts": ["Some of these results are doubtful; see the notes after them."], "reaction_energy_with_the_by_product_in_the_gas_eV": {"r²SCAN+rVV10": 1.64, "rev-vdW-DF2": 1.57, "optB88-vdW": 1.79, "HSE06-D3(BJ)": 1.76, "spread": "0.22 eV (13%)"}, "vibrations": "calculated", "log10_rate_per_molecule_per_second": {"r²SCAN+rVV10": [-5.1, -0.9, 1.8], "rev-vdW-DF2": [-4.7, -0.6, 2.0], "optB88-vdW": [-5.1, -0.9, 1.8], "HSE06-D3(BJ)": [-5.8, -1.5, 1.3], "spread": [1.1, 0.9, 0.7]}, "notes_on_the_results": {"doubts": ["D3's coefficients for Mo switch near these structures, by a step of about 0.18 eV for each such atom, so HSE06-D3(BJ)'s values are less sure.", "The layer is crowded, in that its weakest molecule gains up to 0.3 eV less than a lone one in r²SCAN+rVV10. Any one molecule's loss can relieve that, so a fast loss may only thin the layer."]}}, "loss_by_H₂": {"equation": "C₄H₉S* + H₂ → BuSH + H*", "doubts": ["Its top is the highest structure on the lowest way through all that DFT's search calculated, and may be no true saddle.", "Where a top has no imaginary vibration, its softest one is taken as the reaction's.", "Some of these results are doubtful; see the notes after them."], "reaction_energy_with_the_by_product_in_the_gas_eV": {"r²SCAN+rVV10": 1.47, "rev-vdW-DF2": 1.44, "optB88-vdW": 1.71, "HSE06-D3(BJ)": 1.89, "spread": "0.45 eV (31%)"}, "vibrations": "calculated", "log10_rate_per_molecule_per_second": {"r²SCAN+rVV10": [-9.3, -6.5, -4.6], "rev-vdW-DF2": [-7.0, -5.1], "optB88-vdW": [-9.7, -6.8, -4.9], "HSE06-D3(BJ)": [-7.0, -5.1]}, "notes_on_the_results": {"doubts": ["An approximate top stands in for its transition state, so its rate is rough.", "Its top has no imaginary vibration among the atoms that were moved, so it's very flat, or needs more of the face to move.", "D3's coefficients for Mo switch near these structures, by a step of about 0.18 eV for each such atom, so HSE06-D3(BJ)'s values are less sure.", "The layer is crowded, in that its weakest molecule gains up to 0.3 eV less than a lone one in r²SCAN+rVV10. Any one molecule's loss can relieve that, so a fast loss may only thin the layer."]}}, "notes_on_the_results": {"doubts": ["By r²SCAN+rVV10 this form wouldn't be taken up in 100 s at 100 Pa and then stay for a second, between 100 and 300 °C, so the layer may not form.", "At 200 °C, with the inhibitor at 100 Pa and what it gives off at 0.1 Pa, this layer's free energy is up to 0.3 eV a cell above that of a layer of 5 molecules, by r²SCAN+rVV10 and a lone molecule's thermal terms. So it would fill only with more of the inhibitor, or less of that gas.", "D3's coefficients for Mo switch near these structures, by a step of about 0.18 eV for each such atom, so HSE06-D3(BJ)'s values are less sure."]}}, "SiO₂": {"form": "a layer of C₄H₉S from BuSH, held by S–Si bonds, in place of some of the face's OH (BuSH + OH* → C₄H₉S* + H₂O)", "molecules_in_the_cell": 5, "molecules_per_nm2": 3.4, "height_Å": 3.5, "bonds_to_the_face": {"S–Si": {"for_each_molecule": 1.0, "mean_Å": 2.11}}, "share_of_the_face_hidden_from_above": 0.94, "widest_opening_from_above_Å": 1.6, "widest_opening_with_one_missing_Å": 2.4, "face's_protons_left_in_the_cell": {"O–H": 1}, "energy_of_adding_the_first_eV": {"r²SCAN+rVV10": 0.24, "rev-vdW-DF2": 0.19, "optB88-vdW": 0.06, "HSE06-D3(BJ)": 0.06, "ωB97M-V": 0.2, "spread": "0.18 eV (75%)"}, "notes_on_the_results": {"doubts": ["By r²SCAN+rVV10 this form wouldn't be taken up in 100 s at 100 Pa and then stay for a second, between 100 and 300 °C, so the layer may not form.", "At 200 °C, with the inhibitor at 100 Pa and what it gives off at 0.1 Pa, this layer's free energy is about 1.7 eV a cell above that of the clean face, by r²SCAN+rVV10 and a lone molecule's thermal terms. So it would fill only with more of the inhibitor, or less of that gas."]}}}, "precursor_on_a_full_layer": {"SiO₂": "It wasn't calculated, since this layer isn't shown to stay at any of these temperatures, by any of the methods."}, "precursor_on_a_layer_with_one_molecule_missing": {"oxidised Mo": {"note": "These take the layer as given, though r²SCAN+rVV10 doesn't show it to stay at 250 or 400 or 550 °C.", "cell": "1.46 nm², with 165 atoms in the slab and its layer, 1×1 k-points and a cutoff of 540 eV", "doubts": ["Some of these results are doubtful; see the notes after them."], "whole_molecule": {"held_by": "bonding of its Mo to an inhibitor's S", "shortest_distances_Å": {"its Mo to an inhibitor's S": 2.89}, "bader_charge_of_the_bound_molecule_e": -0.14, "binding_energy_eV": {"r²SCAN+rVV10": -0.87, "rev-vdW-DF2": -0.79, "optB88-vdW": -1.11, "HSE06-D3(BJ)": -1.12, "spread": "0.33 eV (38%)"}, "vibrations": "estimated", "desorption": {"log10_prefactor_per_second_at_400_C": 17.8, "log10_rate_constant_per_second": {"r²SCAN+rVV10": [10.2, 11.9, 13.0], "rev-vdW-DF2": [11.0, 12.5, "at once"], "optB88-vdW": [7.9, 10.1, 11.5], "HSE06-D3(BJ)": [7.8, 11.4]}}}, "other_reactions": [{"equation": "[C₄H₉S]* + MoCl₅ → Cl* + [C₄H₉S]MoCl₄, where the inhibitor's group is in square brackets", "doubts": ["Some of these results are doubtful; see the notes after them."], "r²SCAN+rVV10": {"reaction_energy_with_the_by_product_in_the_gas_eV": -0.3}, "notes_on_the_results": {"doubts": ["Its product is a lower form that another search met, perhaps at another place, and no path to that form was searched.", "Other bonds changed too, or an inhibitor was pushed up, and the energies include that."]}}], "notes_on_the_results": {"doubts": ["D3's coefficients for Mo switch near these structures, by a step of about 0.18 eV for each such atom, so HSE06-D3(BJ)'s values are less sure."]}}, "SiO₂": "It wasn't calculated, since this layer isn't shown to stay at any of these temperatures, by any of the methods."}, "comparison": {"about": "These are calculated steps on ideal slabs, and no forecast of whether or where a film grows, even where the methods agree. A rule that we built on such steps called 22 of 50 published cases of selective deposition rightly (44%), where always saying “no selectivity” gets 25. What follows comes from the same states as the rates above. The precursor's uptake is how often an empty site gains it for at least a second. Where the bound molecule stays that long, every collision is assumed to count, less any that a calculated saddle before that state turns back. Otherwise it's the collisions times the chance of its likeliest reaction that leaves its central atom there. It has a range where a product can fall back or carry that atom off, or where the whole molecule, if it ignored its neighbours, would fill most sites but leaves within a second, as the further step that uses that state up takes a second or no time. Where r²SCAN+rVV10 has a by-product leave within that second, its calculated exit is the further step, and gives no range. By our own criterion the inhibitor stays where a lone molecule takes the layer's form within 100 s at 100 Pa, and then can't return to the gas within a second. A form that loses an H to a metal, or an acidic one to a bare metallic nitride's N or a metal's adsorbed O (whose hop to the metal is assumed), stays instead unless it's over 0.2 eV uphill in free energy, with that H adsorbed or gone as H₂ at 0.1 Pa, and always where we lack the H's energy. The layer is then taken to be complete, unless heat removes one of its molecules, or takes one over the top of a scission on a metal (other than a β hydrogen's), within a second, which may only thin it, and the precursor then has no rate. Nor has it where a form that wouldn't last crosses such a top, or loses one of two fragments other than H, sooner than it returns to the gas. Otherwise, where no form stays the surface is taken to be clean, though a few molecules may still break there, and where only another form does, whose layer wasn't calculated, the precursor has no rate. A layer is full by our own cut-off on what a further molecule gains, and a missing molecule's site is as it was before the inhibitor came. Further bonds, cross-links and reactions of a molecule's leftover ligands are left out, and only a few sorts of loss were searched. A form that has given off a by-product is assumed not to return, though on a hydroxylated oxide it might, by taking a neighbouring OH's proton.", "the_inhibitor's_fate": {"oxidised Mo": {"rev-vdW-DF2": ["reacts too slowly to stay", "stays", "thins or decomposes"], "optB88-vdW": ["stays", "stays", "thins or decomposes"]}, "SiO₂": {"r²SCAN+rVV10": ["reacts too slowly to stay", "reacts too slowly to stay", "reacts too slowly to stay"], "rev-vdW-DF2": ["reacts too slowly to stay", "reacts too slowly to stay", "reacts too slowly to stay"], "optB88-vdW": ["reacts too slowly to stay", "reacts too slowly to stay", "reacts too slowly to stay"], "HSE06-D3(BJ)": ["reacts too slowly to stay", "reacts too slowly to stay", "reacts too slowly to stay"], "ωB97M-V": ["reacts too slowly to stay", "reacts too slowly to stay", "reacts too slowly to stay"]}}, "log10_of_the_precursor's_uptake_on_oxidised Mo_over_that_on_SiO₂": {"without the inhibitor": {"r²SCAN+rVV10": ["-1.7 to 1.0", "-1.3 to 1.5", "-1.0 to 1.5"], "rev-vdW-DF2": ["-1.5 to 1.9", "-1.1 to 2.2", "-0.9 to 2.0"], "optB88-vdW": ["-1.3 to 0.0", "-1.6 to 0.4", "-1.4 to 0.7"], "HSE06-D3(BJ)": ["-4.1 to -1.7", "-3.3 to -1.5", "-2.7 to -1.2"], "spread": [3.6, 3.7, 3.2]}}, "at_400_C": {"without the inhibitor": "By r²SCAN+rVV10, on oxidised Mo the precursor is taken up by reacting (O–H* + MoCl₅ → O–MoCl₄* + HCl, with that O pulled off the face), at very roughly 10^1 s⁻¹, or at very roughly 10^4 s⁻¹ if the product of another path (MoCl₅ → MoCl₄* + Cl*), which can fall back, is used up at once. On oxidised Mo the top is no saddle, so the rate is rough. On SiO₂ the precursor is taken up by reacting (O–H* + MoCl₅ → O–MoCl₄* + HCl), at about 10^2 s⁻¹. On SiO₂ that reaction may have an easier way than the one that is given, so the rate may be too low. Its calculated uptake is left undecided between the two by r²SCAN+rVV10, rev-vdW-DF2 and optB88-vdW, but at least tenfold faster on SiO₂ by HSE06-D3(BJ). It's over 1 s⁻¹ on both by r²SCAN+rVV10, rev-vdW-DF2 and optB88-vdW."}}}